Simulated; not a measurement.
{"formula": "Sr3Ag2Sc2O5S2", "space_group": "I4/mmm", "property": "phonon spectrum", "method": {"name": "harmonic phonons by finite displacements in r²SCAN", "program": "Our DFT code for the forces and phonopy 4.13 for the interpolation, with our own scripts for the force constants and sums", "known_error": "In our tests of r²SCAN, 11 of 136 crystals with a measured structure had an imaginary mode, and in 7 crystals whose lowest mode was at 20i to 73i cm⁻¹, VASP's lay within 9 cm⁻¹ of it."}, "notes": ["The force constants are from frozen waves at 4 distinct wavevectors, on a superlattice that is at least 8 Å across.", "The LO–TO splitting is from Born charges and ε∞ found by perturbation theory in our DFT code with r²SCAN.", "The optical frequencies at Γ are without the shift of the longitudinal modes.", "The zone's boundary is listed only where a wave doubles the cell.", "The dispersion's lines are in the reciprocal axes of the conventional cell, and run from Γ up to the wave that doubles the primitive cell. A point with * is interpolated, which is least sure for the lowest branches, and can make a real mode imaginary. At ζ = 0 the longitudinal modes have their shift for that direction. On a superlattice under 10 Å across, a low mode with * can be off by half or more, as one was in our test of HfVGe.", "A negative frequency is an imaginary one.", "Wavevectors q are in the reciprocal axes of the conventional cell.", "The remaining notes are on the crystal's structure and ground state.", "r²SCAN puts Cu's and Ag's filled d levels too high, so such a compound's gap is typically 0.8 to 1.5 eV too narrow, and can close."], "caution": "Some of these results are doubtful; see the notes after them.", "values": {"has_imaginary_modes": true, "most_imaginary_frequency_cm-1": -65, "most_imaginary_at": "q = (1/2, 1/2, 0)", "highest_frequency_cm-1": 813, "optical_frequencies_at_gamma_cm-1": [9, 9, 36, 36, 58, 70, 70, 71, 102, 102, 109, 126, 141, 141, 158, 158, 182, 190, 190, 195, 195, 203, 210, 222, 227, 227, 265, 280, 305, 305, 310, 310, 365, 486, 515, 515, 517, 517, 752], "highest_longitudinal_frequency_at_gamma_cm-1": 813, "frequencies_at_zone_boundary_cm-1": {"q = (1/2, 1/2, 0)": [-65, -63, 22, 22, 49, 50, 54, 55, 58, 105, 106, 135, 137, 137, 137, 139, 140, 141, 143, 193, 208, 216, 218, 225, 232, 234, 256, 257, 316, 316, 357, 389, 389, 409, 409, 446, 453, 497, 499, 604, 706, 759], "q = (0, 0, 1)": [8, 8, 25, 25, 38, 38, 54, 54, 58, 64, 64, 101, 101, 131, 139, 143, 143, 157, 157, 185, 191, 191, 195, 195, 210, 222, 227, 227, 250, 265, 280, 305, 305, 310, 310, 439, 486, 515, 515, 517, 517, 813], "q = (1/2, 0, 1/2)": [24, 35, 48, 58, 58, 74, 74, 77, 84, 86, 109, 122, 124, 124, 144, 147, 154, 160, 168, 184, 197, 200, 226, 227, 239, 244, 259, 281, 290, 292, 298, 320, 321, 344, 392, 448, 472, 499, 501, 578, 656, 748]}, "dispersion_cm-1": {"(ζ, 0, 0)": {"ζ = 0": [0, 0, 0, 9, 30, 36, 58, 66, 70, 70, 71, 102, 102, 109, 126, 141, 146, 158, 182, 187, 190, 190, 195, 195, 203, 210, 222, 227, 231, 265, 280, 305, 305, 310, 365, 390, 486, 515, 515, 517, 599, 752], "ζ = 1/2*": [23, 35, 48, 58, 58, 74, 74, 78, 83, 86, 109, 123, 124, 125, 144, 147, 155, 160, 168, 184, 193, 203, 226, 232, 232, 246, 259, 281, 290, 292, 298, 320, 321, 344, 392, 448, 472, 499, 501, 578, 657, 748], "ζ = 1": [8, 8, 25, 25, 38, 38, 54, 54, 58, 64, 64, 101, 101, 131, 139, 143, 143, 157, 157, 185, 191, 191, 195, 195, 210, 222, 227, 227, 250, 265, 280, 305, 305, 310, 310, 439, 486, 515, 515, 517, 517, 813]}, "(ζ, ζ, 0)": {"ζ = 0": [0, 0, 0, 9, 30, 36, 58, 66, 70, 70, 71, 102, 102, 109, 126, 141, 146, 158, 182, 187, 190, 190, 195, 195, 203, 210, 222, 227, 231, 265, 280, 305, 305, 310, 365, 390, 486, 515, 515, 517, 599, 752], "ζ = 1/4*": [19, 36, 38, 48, 52, 60, 76, 77, 83, 94, 95, 107, 111, 126, 140, 141, 155, 178, 181, 195, 202, 203, 211, 220, 220, 239, 240, 282, 284, 295, 316, 317, 331, 350, 404, 419, 444, 505, 506, 572, 660, 748], "ζ = 1/2": [-65, -63, 22, 22, 49, 50, 54, 55, 58, 105, 106, 135, 137, 137, 137, 139, 140, 141, 143, 193, 208, 216, 218, 225, 232, 234, 256, 257, 316, 316, 357, 389, 389, 409, 409, 446, 453, 497, 499, 604, 706, 759]}, "(0, 0, ζ)": {"ζ = 0": [0, 0, 0, 9, 9, 36, 36, 58, 70, 70, 84, 102, 102, 126, 139, 141, 141, 158, 158, 184, 190, 190, 195, 195, 210, 222, 227, 227, 250, 265, 280, 305, 305, 310, 310, 439, 486, 515, 515, 517, 517, 813], "ζ = 1/2*": [8, 8, 18, 18, 28, 37, 37, 58, 67, 67, 75, 101, 101, 129, 139, 142, 142, 157, 157, 185, 191, 191, 195, 195, 210, 222, 227, 227, 250, 265, 280, 305, 305, 310, 310, 439, 486, 515, 515, 517, 517, 813], "ζ = 1": [8, 8, 25, 25, 38, 38, 54, 54, 58, 64, 64, 101, 101, 131, 139, 143, 143, 157, 157, 185, 191, 191, 195, 195, 210, 222, 227, 227, 250, 265, 280, 305, 305, 310, 310, 439, 486, 515, 515, 517, 517, 813]}}, "density_of_states": {"bin_width_cm-1": 50, "percent_of_modes": [9, 15, 14, 12, 13, 8, 7, 4, 4, 2, 5, 2, 1, 1, 1, 1, 0], "percent_imaginary": 0.7}, "mean_frequency_cm-1": null, "zero_point_energy_meV_per_atom": null, "vibrational_entropy_J_per_K_mol_atoms": null, "isochoric_heat_capacity_J_per_K_mol_atoms": null}, "structure": {"cell": {"a": 4.109, "c": 27.168}, "sites": [["Ag", "4d", 0, 0.5, 0.25], ["Sr", "2a", 0, 0, 0], ["Sr", "4e", 0, 0, 0.1368], ["Sc", "4e", 0, 0, 0.4275], ["O", "2b", 0, 0, 0.5], ["O", "8g", 0, 0.5, 0.0816], ["S", "4e", 0, 0, 0.3136]], "relaxed_in": "r²SCAN", "starting_structure": "a calculated one from the Open Quantum Materials Database"}, "ground_state": {"method": "r²SCAN", "program": "our DFT code", "energy_above_hull_meV_per_atom": 60, "magnetic_order": "none"}, "notes_on_the_results": {"notes": ["There are imaginary modes at 1 of the 4 wavevectors that were calculated. The lowest calculated mode is 65i cm⁻¹ at q = (1/2, 1/2, 0). It has 81% of its kinetic energy on O and 16% on Sr. O moves furthest. So the crystal would distort at 0 K, unless zero-point motion prevents it. Heat can make such a structure stable, which harmonic phonons can't show.", "The sums over the modes don't count as values, since they need every mode to be real. With every imaginary mode, which is 0.7% of all, taken as a real one of the same size, the sums over the zone give a mean frequency of 237 cm⁻¹, a zero-point energy of 44.1 meV per atom, and at 298 K an entropy of 31.1 and a heat capacity of 21.7 J/(K·mol of atoms). The lowest gap in the spectrum runs from 486 to 497 cm⁻¹."]}, "run_times": {"this_property": ["Our DFT code, r²SCAN single point (14 atoms, 200 k-points): 33 s on 4 vCPUs (Intel Xeon).", "Our DFT code, r²SCAN single point, 42 runs: from 21 s (14 atoms, 200 k-points) to 2.0 min (28 atoms, 100 k-points) on 16 vCPUs (Intel Xeon), summing to 34 min.", "Our DFT code, r²SCAN DFPT permittivity and Born charges with their ground state (14 atoms, 81 k-points, further k-points of its own for the field's response): 31 s on 16 vCPUs (Intel Xeon).", "phonopy, phonon spectrum and thermal properties from given force constants (14 atoms): 4 s on 4 vCPUs (AMD EPYC).", "phonopy, phonon density of states from given force constants (14 atoms): 3 s on 4 vCPUs (AMD EPYC).", "phonopy, phonon dispersion from given force constants (14 atoms): 1 s on 4 vCPUs (AMD EPYC).", "Together these used 9.1 vCPU-hours."]}}